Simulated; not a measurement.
{"property": "binding of a point defect to a dislocation", "host": "BAs", "host_structure": "zinc-blende", "dislocation": "30° Shockley partial", "burgers_vector": "1/6⟨112⟩, 1.95 Å long", "line": "⟨110⟩", "glide_plane": "{111}", "core": "B core", "form": "glide set, with its core atoms paired along the line", "defect": "N in place of As", "series": ["Substitutes for As, and its vacancy, at the 30° Shockley partial (B core) in BAs, by defect", "N in place of As at the dislocations of BAs, by dislocation"], "definition": "The defect's energy in the perfect crystal less that at its best place found at the core, each over the same cell without it, so that a positive value means attraction. The defect is defined by the atoms added and removed, and may take any shape. The main value has the Fermi level at the middle of each method's own gap, and on each side the charge that HSE06 makes stable there, among those found. The cores' own bands keep their filling.", "cell": "A periodic cell of 576 atoms, 13.5 Å long along the line, has two straight dislocations of opposite sign, joined by a ribbon of intrinsic stacking fault. Each lies 16 Å from the nearest other, and the cell was strained to cancel its mean stress, except along the line. The two cores are chemically unlike, and can carry opposite charges, which shifts each one's electrostatic potential. One dislocation takes the defect.", "method": "Plane-wave PAW DFT in our DFT code, at 0 K, with no vibrations or spin–orbit coupling. Every run has a cutoff of 330 eV (the middle of its fade, and below the program's default for many elements), with our DFT code's larger frozen core for As, and Gaussian smearing of 0.01 eV. r²SCAN relaxed the structures, at its own lattice. The values in HSE06 and a dielectric-dependent r²SCAN hybrid (10.7% exact exchange, which is 1/ε∞ in r²SCAN) are single points on those. Each supercell's energy follows our DFT code's search for lower electronic states, magnetic ones included. The reference is a perfect supercell of 576 atoms with the same length along the line. Forces are under 0.02 eV/Å, at the k-point (¼, ¼, ¼). Charged cells have Kumagai and Oba's correction, with r²SCAN's static permittivity (a mean of 9.4), and the two cells are aligned by the potential at the atoms farthest from the cores. A charge counts only where our own test finds its carriers bound to the defect, and not spread through the cell or along a core. A carrier that only a hybrid's own relaxation would trap is missed.", "search": "At the core the learned potential PET-MAD made 68 relaxations, from unlike sites and from random leaps. At each charge of the main search another learned potential relaxed 48 starts. DFT relaxed 11 structures: the lowest of those and some sites picked for their strain or bonding, and at other charges its own lowest and some with a bond opened. The perfect crystal was searched likewise, with 7 in DFT.", "known_errors": "This kind of calculation missed its small check against measurements. In Si, r²SCAN binds neutral O 44% and neutral B 90% more strongly than measured, and neutral Au 53% more weakly, though measurements average over sites. A weaker check of sites, mostly against images of nitride alloys, passed with 9 of 10: in eight cases in GaN, AlN and diamond (four from one experiment) r²SCAN puts the solute on the observed side of the core, as its size alone would, and in GaN it picks the dislocation that gathers more Al, but not the one that gathers more Mg. Binding energies in other hosts, and the charge levels, are unchecked. In 15 repeats, a cell with 1.8 times the atoms changed r²SCAN's binding by 0.025 eV (3%) on average, and by up to 0.08 eV (20%) for a charged dopant in GaAs. In 5, a longer line changed it by 0.016 eV (1%) on average. In 29 random cases, two searches from different seeds, one twice as wide and neither with exchanges of atoms, gave main values within 0.05 eV in 25. For a vacancy and an interstitial in SiC they differed by 0.6 and 0.7 eV (19 and 66%). In 6 cases the energy at some charge differed by over 0.1 eV, so the other charges and the levels are less sure. On 67 bindings in 14 semiconductors, r²SCAN in VASP differed by 0.024 eV (2%) on average, and at most by 0.18 eV (43%), for Cu in InP. That leaves out five in which VASP ended in another spin state, and those in which it gave no value. In 58 tests of r²SCAN, PBEsol and RPBE on small cells, these settings gave forces within 0.5% of those at 600 eV with the default cores.", "doubts": ["Some of these results are doubtful; see the notes after them."], "charge": {"at_the_core": 0, "in_the_perfect_crystal": 0}, "binding_energy_eV": {"r²SCAN": 0.73, "HSE06": 0.76, "dielectric-dependent r²SCAN hybrid": 0.75}, "by_charge": {"+2": {"r²SCAN at the core": "leaves holes in a band", "r²SCAN in the perfect crystal": "leaves holes in a band"}, "0": {"r²SCAN at the core": "4 B at 1.65–1.73 Å, 0.0 μB", "r²SCAN in the perfect crystal": "4 B at 1.72 Å, 0.0 μB", "binding_eV": {"r²SCAN": 0.73, "HSE06": 0.76}}, "−1": {"r²SCAN at the core": "not calculated", "r²SCAN in the perfect crystal": "3 B at 1.55 Å, 1.0 μB"}, "−2": {"r²SCAN at the core": "changes the other dislocation's bonds, probably by passing carriers to it", "r²SCAN in the perfect crystal": "leaves electrons in a band"}}, "charge_levels": {"about": "Transitions between the charges that count, in eV above the perfect crystal's valence edge, so with no shallow, hydrogen-like ones. HSE06 has only the charges that r²SCAN makes stable in or near its gap, at the core or in the crystal. The core's are given only within the window in which the clean core stays neutral, as judged by the clean array's bands and by opening a bond to trap two carriers.", "r²SCAN": {"crystal's_gap": 1.4, "in_the_perfect_crystal": {"0/−1": 1.34}, "window": [0.11, 0.7], "at_the_core": "none found", "binding_eV_with_the_Fermi_level_at_the_window's_ends": [0.73, 0.73]}, "HSE06": {"crystal's_gap": 1.84, "in_the_perfect_crystal": {"0/−1": 1.78}, "window": [0.12, 1.16], "at_the_core": "none found", "binding_eV_with_the_Fermi_level_at_the_window's_ends": [0.76, 0.76]}}, "by_place": {"about": "r²SCAN's binding at each unlike place that it relaxed, with the charge 0 there and in the perfect crystal.", "columns": ["x from the core's middle (Å)", "y", "the clean site's volume (% over the crystal's)", "nearest atoms", "binding (eV)"], "rows": [[-0.9, 5.2, -3.6, "4 B at 1.65–1.73 Å", 0.73], [0.4, 2.4, 0.8, "3 B at 1.53–1.55 Å", 0.56], [0.1, 2.5, 0.5, "4 B at 1.67–1.76 Å", 0.54], [-1.7, -0.4, 0.2, "4 B at 1.65–1.78 Å", 0.48], [6.9, 7.9, 0.0, "4 B at 1.71–1.73 Å", -0.01, "between the dislocations"], [2.4, -0.5, 12.7, "3 B at 1.49–1.61 Å", -0.02]]}, "structures_in_r²SCAN": {"about": "Of the main states. Atoms are given in Å from the guest, with z along the line, and at the core y normal to {111}. The crystal's nearest neighbours are 2.07 Å apart. A Löwdin charge depends on its basis, and suits only a comparison of the two places.", "clean_core": {"period_ang": 6.77, "in_6.77_ang_of_line": {"rings_of_3_4_5_or_7_atoms": {"5": 3}, "atoms_without_their_four_usual_neighbours": {"B bonded to 3 As and 1 B": 2}}, "shortest_and_longest_bonds_ang": {"B–As": [2.0, 2.19], "B–B": [1.82, 1.82]}, "least_and_greatest_bond_angle_deg": [87, 130]}, "at_the_core": {"ang_from_the_core's_middle": 5.2, "side": "the extra half-plane's (compressed)", "clean_site's_Voronoi_volume_percent_over_the_crystal's": -3.6, "clean_site's_neighbours": {"B": 4}, "nearest_atoms": "4 B at 1.65–1.73 Å", "ang_off_its_site": 0.02, "host_atoms_that_moved_over_0.3_bonds": 0, "Lowdin_charge_e": -0.29, "moment_added_to_the_cell_muB": 0.0, "atoms": ["N 0.00 0.00 0.00", "B 0.02 -1.65 0.02", "B -0.80 0.52 -1.38", "B 1.62 0.54 -0.07", "B -0.80 0.53 1.45", "As -2.82 -0.09 -1.53", "As -0.94 2.62 -1.62", "As 2.84 -0.04 1.55", "As 1.89 2.63 -0.07", "As 0.98 -2.66 1.57", "As -0.94 2.62 1.67", "As 0.95 -2.66 -1.61", "As -1.85 -2.73 0.15", "As 0.04 -0.08 3.31", "As 0.04 -0.08 -3.31", "As -2.83 -0.09 1.75", "As 2.85 -0.04 -1.77"]}, "in_the_perfect_crystal": {"nearest_atoms": "4 B at 1.72 Å", "ang_off_its_site": 0.0, "host_atoms_that_moved_over_0.3_bonds": 0, "Lowdin_charge_e": -0.29, "moment_added_to_the_cell_muB": 0.0, "relaxation_volume_from_the_cell's_pressure_ang3": -18.4, "atoms": ["N 0.00 0.00 0.00", "B 0.00 -1.72 0.00", "B 1.62 0.57 0.00", "B -0.81 0.57 1.41", "B -0.81 0.57 -1.41", "As 0.96 -2.68 1.66", "As 0.96 -2.68 -1.66", "As 2.85 -0.01 -1.66", "As 2.85 -0.01 1.66", "As -1.92 -2.68 0.00", "As 1.89 2.70 0.00", "As -0.94 2.70 -1.64", "As -0.94 2.70 1.64", "As -2.86 -0.01 -1.64", "As -2.86 -0.01 1.64", "As 0.01 -0.01 -3.31", "As 0.01 -0.01 3.31"]}}, "notes_on_the_results": {"doubts": ["In r²SCAN the clean cell would itself take up charge at that Fermi level, so the neutral line isn't the true reference there."]}, "run_times": ["r²SCAN relaxation of the host alone in the dipole's cell, with a search for lower electronic states, in our DFT code (576 atoms): 33 s on one H100.", "a search of a defect's sites and shapes, with the learned potential PET-MAD, 2 runs (576 atoms): 301 to 370 s each on 16 vCPUs (AMD EPYC).", "r²SCAN relaxation of the defect in the dipole's cell, with a search for lower electronic states, in our DFT code, 11 runs (576 atoms): 21 to 36 s each on one H100.", "relaxations with a learned potential, and not DFT, 7 runs (576 atoms): 3 to 10 s each on one shared H100.", "HSE06 single point of the defect in the dipole's cell, with a search for lower electronic states, in our DFT code (576 atoms): 35 s on one H100.", "HSE06 single point of the host alone in the dipole's cell, with a search for lower electronic states, in our DFT code (576 atoms): 39 s on one H100.", "r²SCAN relaxation of carriers that the clean core traps, in the dipole's cell, with a search for lower electronic states, in our DFT code, 2 runs (576 atoms): 32 to 42 s each on one H100.", "dielectric-dependent r²SCAN hybrid single point of the defect in the dipole's cell, with a search for lower electronic states, in our DFT code (576 atoms): 48 s on one H100.", "dielectric-dependent r²SCAN hybrid single point of the host alone in the dipole's cell, with a search for lower electronic states, in our DFT code (576 atoms): 48 s on one H100.", "r²SCAN relaxation of the host alone in the perfect supercell, with a search for lower electronic states, in our DFT code (576 atoms): 20 s on one H100.", "r²SCAN relaxation of the defect in the perfect supercell, with a search for lower electronic states, in our DFT code, 7 runs (576 atoms): 25 to 90 s each on one H100.", "HSE06 single point of the defect in the perfect supercell, with a search for lower electronic states, in our DFT code, 2 runs (576 atoms): 37 to 39 s each on one H100.", "HSE06 single point of the host alone in the perfect supercell, with a search for lower electronic states, in our DFT code (576 atoms): 38 s on one H100.", "dielectric-dependent r²SCAN hybrid single point of the defect in the perfect supercell, with a search for lower electronic states, in our DFT code (576 atoms): 46 s on one H100.", "dielectric-dependent r²SCAN hybrid single point of the host alone in the perfect supercell, with a search for lower electronic states, in our DFT code (576 atoms): 47 s on one H100."]}